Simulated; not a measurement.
{"formula": "Li2Hf(BO3)2", "space_group": "P-3", "property": "band gap", "method": {"name": "HSE06, without phonons or spin–orbit coupling, but for the values that name the coupling", "program": "dft"}, "notes": ["The change that spin–orbit coupling makes to the gap is from HSE06 made self-consistent with it."], "structure": {"cell": {"a": 4.871, "c": 5.648}, "sites": [["Li", "2d", "1/3", "2/3", 0.3144], ["Hf", "1a", 0, 0, 0], ["B", "2d", "1/3", "2/3", 0.786], ["O", "6g", 0.063, 0.374, 0.7832]], "relaxed_in": "r²SCAN+rVV10", "starting_structure": "a calculated one from the Alexandria database"}, "values": {"band_gap_eV": 6.98, "gap_type": "indirect, but nearly direct", "valence_top_at": "M", "conduction_bottom_at": "L", "least_direct_gap_eV": 7.0, "least_direct_gap_at": "L", "band_gap_with_spin_orbit_eV": 6.97, "least_direct_gap_with_spin_orbit_eV": 6.98}, "ground_state": {"method": "r²SCAN+rVV10", "program": "dft", "energy_above_hull_meV_per_atom": 98, "band_gap_eV": 5.7, "band_gap_with_spin_orbit_eV": 5.68, "magnetic_order": "none"}, "notes_on_the_results": {"on_the_method": {"known_error": "In our tests on 19 crystals other than halides to which it gave over 6 eV, HSE06 missed the measured gap, mostly an edge of absorption, by 0.65 eV on average, and was usually too narrow."}}, "run_times": {"this_property": ["HSE06 single point (11 atoms, 4×4×4 k-mesh): 8 s on 16 vCPUs (Intel Xeon).", "HSE06 single point with band energies (11 atoms, 36 k-points, bands at 1 k-point): 8 s on 16 vCPUs (Intel Xeon).", "HSE06+SOC single point with band energies (11 atoms, 36 k-points, bands at 1 k-point): 35 s on 16 vCPUs (Intel Xeon).", "Together these used 14 vCPU-minutes."]}}